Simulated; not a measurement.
{"formula": "La4FeO8", "space_group": "Cmmm", "property": "phonon spectrum", "method": {"name": "harmonic phonons by finite displacements in r²SCAN+U", "program": "Our DFT code for the forces and phonopy 4.13 for the interpolation, with our own scripts for the force constants and sums", "known_error": "In our tests of r²SCAN, 11 of 136 crystals with a measured structure had an imaginary mode, and in 7 crystals whose lowest mode was at 20i to 73i cm⁻¹, VASP's lay within 9 cm⁻¹ of it."}, "notes": ["The force constants are from frozen waves at 8 distinct wavevectors, on a superlattice that is at least 10 Å across.", "Its magnetic state has less symmetry than its space group, as has any distortion that comes with it, which can split modes, and where it makes two kinds of one named point, the softer is listed.", "The LO–TO splitting is from Born charges and ε∞ found by perturbation theory in our DFT code with PBEsol+U, on the crystal as relaxed in PBEsol+U, with a U of 3.5 eV on Fe, so the longitudinal modes and the highest frequency are less sure than the rest.", "The optical frequencies at Γ are without the shift of the longitudinal modes.", "The zone's boundary is listed only where a wave doubles the cell.", "The dispersion's lines are in the reciprocal axes of the conventional cell, and run from Γ up to the wave that doubles the primitive cell. A point with * is interpolated, which is least sure for the lowest branches, and can make a real mode imaginary. At ζ = 0 the longitudinal modes have their shift for that direction. The moments make some equivalent directions unlike. Each line is only one of those, and its indices don't say which.", "A negative frequency is an imaginary one.", "Wavevectors q are in the reciprocal axes of the conventional cell. After ≡ comes the shortest equivalent one.", "The remaining notes are on the crystal's structure and ground state.", "In our tests on oxides, the gap in r²SCAN with a U missed measured ones by 0.5 eV on average, and was about as often too wide as too narrow.", "r²SCAN+U can choose the wrong magnetic order, or give one to a crystal that really has none."], "caution": "Some of these results are doubtful; see the notes after them.", "values": {"has_imaginary_modes": true, "most_imaginary_frequency_cm-1": -109, "most_imaginary_at": "Γ", "highest_frequency_cm-1": 746, "optical_frequencies_at_gamma_cm-1": [-109, -17, -16, 65, 105, 115, 124, 142, 152, 155, 163, 168, 170, 192, 210, 211, 212, 216, 225, 232, 249, 273, 312, 317, 335, 375, 403, 415, 424, 426, 515, 541, 542, 689, 690, 695], "highest_longitudinal_frequency_at_gamma_cm-1": 725, "frequencies_at_zone_boundary_cm-1": {"q = (1, 0, 0) ≡ (0, 1, 0)": [-87, -61, -23, 54, 78, 87, 90, 114, 119, 141, 147, 150, 151, 152, 156, 164, 168, 183, 192, 192, 230, 248, 264, 276, 312, 312, 336, 373, 387, 414, 423, 426, 497, 537, 541, 563, 689, 690, 695], "q = (1/2, 1/2, 0)": [-72, -60, 61, 89, 90, 91, 106, 111, 121, 132, 145, 152, 154, 174, 184, 191, 196, 196, 223, 237, 248, 259, 272, 288, 295, 326, 343, 357, 394, 401, 407, 450, 461, 501, 533, 584, 647, 682, 746], "q = (1, 0, 1/2) ≡ (0, 1, 1/2)": [-50, 57, 79, 84, 98, 105, 109, 116, 120, 122, 126, 133, 150, 157, 169, 184, 194, 203, 220, 233, 234, 248, 289, 294, 295, 311, 395, 398, 401, 402, 406, 427, 435, 501, 523, 578, 653, 683, 739], "q = (1/2, 1/2, 1/2)": [-9, 22, 52, 94, 101, 106, 108, 130, 133, 137, 140, 145, 163, 199, 202, 202, 206, 216, 230, 242, 245, 276, 285, 303, 317, 330, 346, 360, 390, 406, 444, 457, 462, 481, 483, 623, 669, 692, 702], "q = (0, 0, 1/2)": [26, 56, 72, 76, 85, 86, 94, 111, 116, 122, 123, 144, 165, 167, 185, 192, 204, 206, 231, 233, 242, 248, 263, 289, 301, 323, 324, 327, 385, 391, 406, 460, 478, 504, 531, 578, 653, 683, 743]}, "dispersion_cm-1": {"(ζ, 0, 0)": {"ζ = 0": [-109, -17, 0, 0, 0, 65, 82, 105, 115, 124, 150, 152, 155, 163, 170, 192, 210, 211, 212, 216, 225, 232, 243, 273, 304, 312, 317, 335, 375, 403, 415, 424, 486, 515, 541, 542, 689, 695, 725], "ζ = 1/2*": [-77, -54, 61, 86, 92, 98, 99, 117, 122, 131, 135, 150, 160, 173, 177, 196, 197, 211, 219, 231, 253, 256, 280, 285, 295, 317, 326, 377, 394, 405, 412, 428, 472, 502, 531, 584, 647, 682, 746], "ζ = 1": [-87, -61, -23, 54, 78, 87, 90, 114, 119, 141, 147, 150, 151, 152, 156, 164, 168, 183, 192, 192, 230, 248, 264, 276, 312, 312, 336, 373, 387, 414, 423, 426, 497, 537, 541, 563, 689, 690, 695]}, "(0, ζ, 0)": {"ζ = 0": [-109, -17, -16, 0, 0, 0, 65, 105, 119, 124, 142, 152, 155, 163, 168, 175, 192, 210, 212, 216, 225, 232, 249, 273, 312, 317, 335, 375, 386, 415, 424, 426, 482, 541, 542, 546, 689, 689, 695], "ζ = 1/2*": [-99, -44, -19, 40, 46, 68, 82, 108, 117, 122, 144, 148, 150, 160, 163, 171, 192, 192, 197, 206, 231, 235, 260, 286, 292, 329, 331, 380, 382, 414, 424, 426, 490, 538, 541, 557, 689, 690, 695], "ζ = 1": [-87, -61, -23, 54, 78, 87, 90, 114, 119, 141, 147, 150, 151, 152, 156, 164, 168, 183, 192, 192, 230, 248, 264, 276, 312, 312, 336, 373, 387, 414, 423, 426, 497, 537, 541, 563, 689, 690, 695]}, "(0, 0, ζ)": {"ζ = 0": [-109, -16, 0, 0, 0, 65, 96, 105, 115, 124, 142, 152, 155, 168, 170, 192, 204, 210, 211, 216, 225, 232, 249, 273, 294, 317, 318, 335, 375, 403, 415, 426, 479, 515, 541, 542, 689, 695, 723], "ζ = 1/4*": [-48, 14, 48, 53, 69, 74, 88, 106, 113, 123, 133, 146, 156, 166, 187, 202, 205, 208, 218, 227, 234, 236, 249, 280, 301, 319, 321, 332, 379, 403, 416, 424, 492, 503, 537, 557, 674, 688, 734], "ζ = 1/2": [26, 56, 72, 76, 85, 86, 94, 111, 116, 122, 123, 144, 165, 167, 185, 192, 204, 206, 231, 233, 242, 248, 263, 289, 301, 323, 324, 327, 385, 391, 406, 460, 478, 504, 531, 578, 653, 683, 743]}}, "density_of_states": {"bin_width_cm-1": 40, "percent_of_modes": [2, 5, 12, 11, 10, 9, 6, 7, 4, 5, 6, 3, 4, 2, 2, 0, 2, 4, 2], "percent_imaginary": 2.6}, "mean_frequency_cm-1": null, "zero_point_energy_meV_per_atom": null, "vibrational_entropy_J_per_K_mol_atoms": null, "isochoric_heat_capacity_J_per_K_mol_atoms": null}, "structure": {"cell": {"a": 5.289, "b": 12.988, "c": 5.312}, "sites": [["La", "4i", 0, 0.3638, 0], ["La", "4j", 0, 0.1373, 0.5], ["Fe", "2a", 0, 0, 0], ["O", "4i", 0, 0.1744, 0], ["O", "4j", 0, 0.3135, 0.5], ["O", "8o", 0.2431, 0, 0.2383]], "relaxed_in": "r²SCAN+U (U = 2.5 eV on Fe)", "starting_structure": "a calculated one from the Alexandria database"}, "ground_state": {"method": "r²SCAN+U", "program": "our DFT code", "energy_above_hull_meV_per_atom": 82, "magnetic_order": "antiferromagnetic"}, "notes_on_the_results": {"notes": ["There are imaginary modes at 7 of the 8 wavevectors that were calculated. The lowest calculated mode is 109i cm⁻¹ at Γ. It has 67% of its kinetic energy on O and 33% on La, and moves the atoms mostly along c. O moves furthest. So the crystal would distort at 0 K, unless zero-point motion prevents it. Heat can make such a structure stable, which harmonic phonons can't show.", "The sums over the modes don't count as values, since they need every mode to be real. With every imaginary mode, which is 2.6% of all, taken as a real one of the same size, the sums over the zone give a mean frequency of 279 cm⁻¹, a zero-point energy of 51.9 meV per atom, and at 298 K an entropy of 26.3 and a heat capacity of 20.8 J/(K·mol of atoms). The lowest gap in the spectrum runs from 623 to 647 cm⁻¹.", "The forces are those of its calculated antiferromagnetic order at 0 K."]}, "run_times": {"this_property": ["Our DFT code, r²SCAN+U single point, 111 runs (spin-polarised): from 18 s (26 atoms, 96 k-points) to 3.2 min (52 atoms, 48 k-points) on 16 vCPUs, summing to 2.3 h.", "Our DFT code, PBEsol+U single point, 2 runs (26 atoms, 36 k-points, spin-polarised): 21 to 33 s each on 4 vCPUs (Intel Xeon).", "Our DFT code, PBEsol+U single point (26 atoms, 120 k-points, spin-polarised): 55 s on 16 vCPUs (Intel Xeon).", "Our DFT code, PBEsol+U search for the lowest filling of the orbitals (26 atoms, 9 k-points, spin-polarised, light settings): 12 s on 4 vCPUs (Intel Xeon).", "Our DFT code, PBEsol+U relaxation (26 atoms, 36 k-points, spin-polarised, 6 steps): 13 s on 16 vCPUs (AMD EPYC).", "Our DFT code, PBEsol+U single point with band energies, 2 runs (26 atoms, 120 k-points, spin-polarised): 26 s (bands at 28 k-points) and 38 s (bands at 48 k-points) on 16 vCPUs (AMD EPYC).", "Our DFT code, PBEsol+U DFPT permittivity and Born charges with their ground state (26 atoms, 45 k-points, further k-points of its own for the field's response, spin-polarised): 2.9 min on 16 vCPUs (Intel Xeon).", "phonopy, phonon spectrum and thermal properties from given force constants (13 atoms): 5 s on 4 vCPUs (AMD EPYC).", "phonopy, phonon density of states from given force constants (13 atoms): 3 s on 4 vCPUs (AMD EPYC).", "phonopy, phonon dispersion from given force constants (13 atoms): 2 s on 4 vCPUs (AMD EPYC).", "Together these used 38 vCPU-hours."]}}